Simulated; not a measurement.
{"formula": "Sc3MnAl3Sn2", "space_group": "P-62m", "property": "magnetic ground state among collinear orders", "method": {"name": "r²SCAN", "program": "dft", "known_error": "On metals of V to Ni other than oxides and halides in our tests, it told rightly whether a magnet has a net moment or is an antiferromagnet in 82 of 96, made strong magnets' net moments 14% too large on average, and gave moments to 13 of 22 that have no magnetic order. Its competing phases and elements may have used any of our builds. Put on one zero, their energies agreed within 0.13 meV per atom in nine of ten, but about one magnetic run in fifty ended in another state."}, "notes": ["The moments are spins alone, and a site's is that within a sphere whose radius is about 0.4 of its atom's shortest bond.", "The values with spin–orbit coupling rest on a further run, with no atom moved and the spins started along c. All the others leave it out.", "Plain r²SCAN's moments in the antiferromagnetic metals that we tested were about right where the measured ones are large, but 1 to 2 μB too high where those are about 2 μB or less. Plain r²SCAN also gives moments, small or large, to many metals that have no magnetic order."], "caution": "Some of these results are doubtful; see the notes after them.", "structure": {"cell": {"a": 7.024, "c": 4.132}, "sites": [["Sc", "3f", 0.3987, 0, 0], ["Mn", "1a", 0, 0, 0], ["Al", "3g", 0.7725, 0, 0.5], ["Sn", "2d", "1/3", "2/3", 0.5]], "relaxed_in": "r²SCAN", "starting_structure": "a calculated one from the Alexandria database"}, "values": {"magnetic_order": "antiferromagnetic", "kind_of_order_is_decided_in_this_method": true, "net_moment_μB_per_formula_unit": 0.0, "site_moments_μB": {"Sc": [0.11, -0.11], "Mn": [3.06, -3.06]}, "with_spin_orbit": {"sizes_of_spin_moments_μB": {"Mn": 3.05}}, "without_it_on_the_same_k_points": {"sizes_of_spin_moments_μB": {"Mn": 3.06}}, "list_of_orders": [{"order": "the ground state's order (spins opposed in all of the Mn–Mn pairs at 4.15 Å and none at 6.98 Å)", "energy_meV_per_magnetic_atom": -222}, {"order": "spins opposed in all of the Mn–Mn pairs at 4.15 Å and 2/3 at 6.98 Å", "energy_meV_per_magnetic_atom": -198}, {"order": "spins opposed in none of the Mn–Mn pairs at 4.15 Å and 2/3 at 6.98 Å", "energy_meV_per_magnetic_atom": -45}, {"order": "parallel spins", "energy_meV_per_magnetic_atom": 0}]}, "ground_state": {"method": "r²SCAN", "program": "dft", "energy_above_hull_meV_per_atom": 59}, "notes_on_the_results": {"notes": ["By their coarse meshes of k-points, the list's energies can be several meV off.", "Spins are opposed in all of the Mn–Mn pairs at 4.13 Å. The spins form alternating (001) layers, 4.1 Å apart.", "This is the lowest state found from nine collinear starts. The list's distances and energies, per Mn, are from rougher runs with fewer k-points, on the structure relaxed from parallel spins. With the two compared states relaxed and with the full k-points, this state lies 234 meV per Mn below parallel spins. The list leaves out the state without moments, which lies at +624."]}}